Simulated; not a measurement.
{"formula": "Mg2Rh2Ga3", "space_group": "C2/m", "property": "electric field gradients and quadrupole couplings", "method": {"name": "r²SCAN", "program": "dft", "known_error": "In our tests on 74 crystals, 83 quadrupole couplings of various elements lay typically 10% from the measured ones, and within 25% four times in five, though small ones can be far off."}, "notes": ["The gradients are for atoms at rest. Vzz is the tensor's principal value of largest size. A coupling is the size of eQVzz/h, for the isotope's tabulated quadrupole moment Q (Stone, IAEA, INDC(NDS)-0833, 2021). A site's number counts its element's sites in the structure's order."], "caution": "Some of these results are doubtful; see the notes after them.", "structure": {"cell": {"a": 9.483, "b": 3.807, "c": 6.889, "beta": 111.04}, "sites": [["Mg", "4i", 0.3508, 0, 0.204], ["Rh", "4i", 0.3628, 0, 0.7955], ["Ga", "2a", 0, 0, 0], ["Ga", "4i", 0.1345, 0, 0.4567]], "relaxed_in": "r²SCAN", "starting_structure": "a calculated one from the Open Quantum Materials Database"}, "values": {"sites": {"Mg": {"Vzz_1e21_V_per_m2": -1.88, "asymmetry": 0.17, "isotope": "25Mg", "quadrupole_coupling_size_MHz": 9.02, "highest_NQR_line_MHz": 2.69}, "Rh": {"Vzz_1e21_V_per_m2": -8.94, "asymmetry": 0.37}, "Ga1": {"Vzz_1e21_V_per_m2": 14.7, "asymmetry": 0.67, "Vzz_axis": "at 86° to its shortest bond (to Rh)", "isotope": "69Ga", "quadrupole_coupling_size_MHz": 60.6, "highest_NQR_line_MHz": 32.5}, "Ga2": {"Vzz_1e21_V_per_m2": -7.39, "asymmetry": 0.55, "Vzz_axis": "at 24° to its shortest bond (to Rh)", "isotope": "69Ga", "quadrupole_coupling_size_MHz": 30.6, "highest_NQR_line_MHz": 16.0}}}, "ground_state": {"method": "r²SCAN", "program": "dft", "energy_above_hull_meV_per_atom": 27, "magnetic_order": "none"}, "notes_on_the_results": {"notes": ["By Löwdin's projections, Ga1's p orbital along the axis of Vzz holds 0.73 electrons, and the two across it 0.87 each on average; Ga2's p orbital along the axis of Vzz holds 0.91 electrons, and the two across it 0.76 each on average. These counts move charge from anions to cations, so they compare only between sites with like neighbours, and to about 0.03 electron. In our tests an imbalance of under 0.2 electron followed the gradient poorly.", "At Mg and Rh, a coarser mesh of k-points may change the gradient by up to a quarter, or by 0.04 × 10²¹ V/m² where it is small."]}, "run_times": {"this_property": ["r²SCAN single point with electric field gradients, 2 runs (7 atoms): 20 s (1,728 k-points) and 33 s (3,840 k-points) on 16 vCPUs (AMD EPYC).", "r²SCAN single point (7 atoms, 810 k-points): 13 s on 16 vCPUs (AMD EPYC).", "Together these used 18 vCPU-minutes."]}}